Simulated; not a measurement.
{"formula": "AgMg2GaS4", "space_group": "I-42m", "property": "Seebeck coefficient against doping and temperature", "of": {"carriers": "holes"}, "method": {"name": "Boltzmann equation at a constant relaxation time, on HSE06's bands with spin–orbit coupling, as our own script fitted them to its levels and r²SCAN's", "program": "The DFT code and BoltzTraP2 26.3.1"}, "notes": ["BoltzTraP2 interpolated the bands from 157 k-points that symmetry leaves distinct, and misses further points near the edges by about 1 meV.", "Each mass is that of one parabolic band with as many holes and the same conductivity or Seebeck coefficient.", "The values without an axis are for grains of all orientations side by side.", "While one sign of carrier conducts, the coefficient depends on how the relaxation time changes with energy, and not on its length. The second set of values has scattering in proportion to the density of states, which in doped crystals missed measurements by more, nearly always falling short, and sometimes had the wrong sign.", "Doping only moves the Fermi level in the static crystal's bands, which is crude at 10²¹ per cm³. Phonon drag and polarons are left out, and whether the crystal can be so doped or so heated isn't calculated.", "The remaining notes are on the crystal's structure and ground state.", "r²SCAN puts Cu's and Ag's filled d levels too high, so such a compound's gap is typically 0.6 to 1.1 eV too narrow, and can close."], "caution": "Some of these results are doubtful; see the notes after them.", "structure": {"cell": {"a": 5.737, "c": 10.749}, "sites": [["Ag", "2a", 0, 0, 0], ["Mg", "4d", 0, 0.5, 0.25], ["Ga", "2b", 0, 0, 0.5], ["S", "8i", 0.2285, 0.2285, 0.3763]], "relaxed_in": "r²SCAN", "starting_structure": "a calculated one from the Alexandria database"}, "values": {"net_doping_per_cm3": [1e+18, 1e+19, 1e+20, 1e+21], "seebeck_coefficient_microvolt_per_K": {"300 K": [737, 539, 343, 161], "600 K": [808, 610, 412, 216], "900 K": [845, 647, 448, 251]}, "seebeck_coefficient_with_scattering_by_density_of_states_microvolt_per_K": {"300 K": [652, 454, 262, 108], "600 K": [778, 580, 384, 202], "900 K": [846, 648, 451, 261]}, "seebeck_coefficient_by_axis_microvolt_per_K": {"a": {"300 K": [736, 537, 341, 159], "600 K": [808, 610, 412, 216], "900 K": [848, 650, 451, 255]}, "c": {"300 K": [744, 546, 351, 171], "600 K": [808, 610, 411, 213], "900 K": [830, 632, 433, 233]}}, "conductivity_over_relaxation_time_1e18_per_ohm_m_s": {"300 K": [0.01, 0.1, 1.0, 9.0], "600 K": [0.0075, 0.075, 0.75, 7.0], "900 K": [0.0064, 0.064, 0.63, 6.1]}, "conductivity_over_relaxation_time_by_axis_1e18_per_ohm_m_s": {"a": {"300 K": [0.013, 0.13, 1.3, 11], "600 K": [0.0094, 0.094, 0.93, 8.8], "900 K": [0.008, 0.08, 0.8, 7.7]}, "c": {"300 K": [0.0049, 0.049, 0.48, 4.5], "600 K": [0.0038, 0.038, 0.38, 3.6], "900 K": [0.0031, 0.031, 0.31, 2.9]}}, "fermi_level_below_the_valence_band_top_eV": {"300 K": [-0.15, -0.09, -0.03, 0.04], "600 K": [-0.37, -0.25, -0.13, 0.0], "900 K": [-0.6, -0.43, -0.25, -0.06]}, "conductivity_mass_in_electron_masses": {"300 K": [2.8, 2.8, 2.8, 3.1], "600 K": [3.7, 3.7, 3.8, 4.0], "900 K": [4.4, 4.4, 4.4, 4.6]}, "seebeck_mass_in_electron_masses": {"300 K": [6.6, 6.6, 6.6, 6.8], "600 K": [5.7, 5.7, 5.7, 5.5], "900 K": [5.1, 5.1, 5.1, 4.9]}, "highest_power_factor_over_relaxation_time_1e10_W_per_m_K2_s": {"300 K": 23, "600 K": 33, "900 K": 38}, "doping_at_that_power_factor_per_cm3": {"300 K": 1e+21, "600 K": 1e+21, "900 K": 1e+21}, "seebeck_coefficient_at_that_power_factor_microvolt_per_K": {"300 K": 164, "600 K": 216, "900 K": 251}, "gap_of_these_bands_eV": 3.26}, "ground_state": {"method": "r²SCAN", "program": "dft", "energy_above_hull_meV_per_atom": 12, "magnetic_order": "none"}, "notes_on_the_results": {"notes": ["The bands are r²SCAN's, corrected by a fit to HSE06's own levels at 52 k-points. Near the edges the fit misses a point that is left out of it by about 2 meV, on average.", "The bands have a gap of 3.26 eV, against a gap of 2.61 eV in r²SCAN with spin–orbit coupling.", "Within 0.3 eV of their top, the valence bands have maxima at a point near k = (0.62, 0, 0.01) (4 valleys), at Γ (one valley, 0.07 eV lower) and at Γ (one valley, shared by 2 bands, 0.15 eV lower). Here k is in the reciprocal axes of the conventional cell. Valleys with a barrier of under 15 meV between them count as one.", "The highest power factor is sought among the dopings of 10¹⁷ to 10²¹ per cm³ that give the coefficient the carriers' own sign, and leave the Fermi level within 0.5 eV of the gap. At 600 and 900 K it is still rising at one of those limits."], "on_the_method": {"known_error": "In our only tests with gaps over 1 eV in r²SCAN, on three oxides and TiCoSb, whose gaps reach 2.2 eV, it fell short of all 14 measured coefficients, typically by a third."}}, "run_times": {"this_property": ["r²SCAN+SOC single point with band energies, 4 runs (8 atoms, 75 k-points): from 10 s (bands at 19 k-points) to 28 s (bands at 130 k-points) on 16 vCPUs (AMD EPYC), summing to 62 s.", "r²SCAN+SOC single point with band energies, 2 runs (8 atoms, 75 k-points): 16 s (bands at 6 k-points) and 18 s (bands at 8 k-points) on 4 vCPUs (AMD EPYC).", "Gaussian-process model of a hybrid's correction to the bands, 3 runs: 1 to 2 s each on 4 vCPUs (AMD EPYC), summing to 5 s.", "HSE06+SOC single point with band energies, 2 runs (8 atoms, 3×3×3 k-mesh, light settings): 2.9 min (bands at 26 k-points) and 3.4 min (bands at 20 k-points) on 16 vCPUs (AMD EPYC).", "BoltzTraP2, band interpolation and Boltzmann transport (8 atoms, 12 bands, 157 irreducible k-points): 5 s on 4 vCPUs (AMD EPYC).", "BoltzTraP2, band interpolation and search for valleys (8 atoms, 12 bands, 157 irreducible k-points): 3 s on 4 vCPUs (AMD EPYC).", "Together these used 2.0 vCPU-hours."]}}